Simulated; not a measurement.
{"formula": "SbH3SO4F6", "space_group": "P-1", "property": "band gap under pressure", "method": {"name": "r²SCAN+rVV10, from cells of slightly less and more volume with the shape and atoms relaxed, at 0 K", "program": "dft", "known_error": "In our tests of r²SCAN on nine mostly stiff crystals without moments, the gap's dE/d ln V was on average 1.0 eV from the measured one and its dE/dP 7 meV per GPa, though a soft crystal's error per GPa can be many times that."}, "notes": ["Its molecules, chains or layers are only weakly bound to one another, so the modulus, and any slope per GPa, is rough.", "The slopes leave out spin–orbit coupling, which can change them.", "The remaining notes are on the crystal's structure and ground state.", "In a crystal of molecules, the gap in r²SCAN+rVV10 was typically 35 to 45% narrower than by G₀W₀ in our tests."], "caution": "Some of these results are doubtful; see the notes after them.", "structure": {"cell": {"a": 4.958, "b": 7.676, "c": 9.418, "alpha": 87.33, "beta": 74.43, "gamma": 88.75}, "sites": [["Sb", "2i", 0.163, 0.2496, 0.3233], ["H", "2i", 0.1682, 0.0151, 0.8358], ["H", "2i", 0.1756, 0.4712, 0.8452], ["H", "2i", 0.4273, 0.7231, 0.4126], ["S", "2i", 0.4219, 0.24, 0.8187], ["O", "2i", 0.1948, 0.113, 0.8978], ["O", "2i", 0.3063, 0.8001, 0.1698], ["O", "2i", 0.3188, 0.4118, 0.8895], ["O", "2i", 0.3895, 0.2524, 0.6619], ["F", "2i", 0.0462, 0.4508, 0.2256], ["F", "2i", 0.12, 0.8776, 0.7306], ["F", "2i", 0.1106, 0.6898, 0.5012], ["F", "2i", 0.2724, 0.0518, 0.4186], ["F", "2i", 0.4249, 0.3894, 0.3762], ["F", "2i", 0.4213, 0.1966, 0.1445]], "relaxed_in": "r²SCAN+rVV10", "starting_structure": "a measured one, of the deuterated compound, from the Crystallography Open Database"}, "values": {"gap_slope_with_pressure_meV_per_GPa": -29.0, "gap_slope_with_log_volume_eV": 0.44, "least_direct_gap_slope_with_log_volume_eV": 0.0, "hydrostatic_bulk_modulus_GPa": 15.2}, "ground_state": {"method": "r²SCAN+rVV10", "program": "dft", "energy_above_hull_meV_per_atom": 0, "band_gap_eV": 5.47, "band_gap_with_spin_orbit_eV": 5.48, "magnetic_order": "none"}, "notes_on_the_results": {"notes": ["With 2% less and more volume (steps of 0.02 in ln V), and the shape and atoms relaxed, the pressure changes by +0.33 and −0.28 GPa, which is a bulk modulus of 15.2 GPa. Each 1% of volume changes a by 0.33%, b by 0.33% and c by 0.31%, and the angles too.", "The r²SCAN+rVV10 gap changes by −9 meV when squeezed and by +9 meV when stretched, so dE/d ln V is 0.44 eV and dE/dP is −29.0 meV per GPa.", "The least direct gap changes by +1 meV when squeezed and by +1 meV when stretched, so its dE/d ln V is 0.00 eV and its dE/dP is 0.2 meV per GPa. The two sides differ, so that slope is rough.", "A slope of under 1 eV in the volume is within the method's error, so even its sign is unsure.", "The remaining notes are on the crystal's structure and ground state.", "Its volume ends 7% smaller than in the measured structure from which it began. The calculation leaves out thermal and zero-point expansion."]}, "run_times": {"this_property": ["r²SCAN+rVV10 relaxation in a fixed cell, 11 runs (30 atoms, 128 k-points): from 29 s (2 steps) to 2.2 min (7 steps) on 16 vCPUs (Intel Xeon), summing to 12 min.", "r²SCAN+rVV10 single point with band energies, 3 runs (30 atoms, 36 k-points, bands at 67 k-points): 11 to 28 s each on 16 vCPUs (Intel Xeon), summing to 65 s.", "Together these used 3.6 vCPU-hours."]}}